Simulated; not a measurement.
{"formula": "La2MgRh2", "space_group": "Immm", "property": "orbital make-up of the electronic states", "method": {"name": "r²SCAN, with Löwdin's projections of the states", "program": "our DFT code", "known_error": "In our tests on 61 crystals, our DFT code and VASP agreed within 0.05 eV on a centre and 1 point on a share nine times in ten, but another choice of orbitals often changes a share by 10 to 60% of itself, and typically moves a centre by 0.1 eV, or by 0.3 for an early metal's d and 0.7 for a metal's p."}, "notes": ["Our DFT code projects the states on free atoms' orbitals, made orthogonal by Löwdin's method, and our own script averages over energy, so counts and shares are approximate.", "A shell's centre is the mean energy of the middle 80% of its filled states, over all its element's atoms, and its marks are the means around their 10% and 90% points. Its count includes its share of the bonds, so a formally empty shell has one too.", "Energies are from the Fermi level, and states are counted down to −12 eV, or −17 for La 5d. A shell may have gaps between its marks, so its centre is a mean and needn't be a level. Weight in a distant band can pull a mark far out, and the centre too.", "Densities of states are of both spins, and are converged to about 5%, except beside narrow peaks and in dips. Those at the Fermi level are averaged over about 0.1 eV, so beside a steep edge they take in its tail.", "The rest of the states lies in shells that aren't named, such as most elements' outer s, or in no orbital, as between the atoms. Most metals' empty p shells aren't projected on, so their neighbours' counts and shares take in part of that weight.", "The d shell of La is wide enough to take in part of the neighbours' states, so its weight in the filled states and at the Fermi level can be too high.", "The f shell of La is empty in the free atom, so its count is mixed in from other states, and its weight in the filled states and at the Fermi level depends much on the projection."], "values": {"filled_shells": {"La 5d": {"electrons_per_atom": 2.2, "centre_eV": -2.18, "lower_mark_eV": -3.8, "upper_mark_eV": -0.3}, "La 4f": {"electrons_per_atom": 0.2, "centre_eV": -1.85, "lower_mark_eV": -3.0, "upper_mark_eV": -0.3}, "Rh 4d": {"electrons_per_atom": 8.5, "centre_eV": -2.27, "lower_mark_eV": -3.2, "upper_mark_eV": -1.3}}, "states_at_the_fermi_level_per_eV_per_atom": 0.73, "mean_states_per_eV_per_atom_in_ranges_from_the_fermi_level": {"−1.5 to 0 eV": 0.64, "−0.3 to 0 eV": 0.67, "0 to 0.3 eV": 0.7, "0 to 1.5 eV": 0.84}, "shares_at_the_fermi_level_percent": {"La 5d": 53, "Rh 4d": 19, "La 4f": 4, "the rest": 23}, "states_at_the_fermi_level_per_eV_per_atom_of_its_element": {"La 5d": 0.97, "La 4f": 0.078, "Rh 4d": 0.35}}, "structure": {"cell": {"a": 4.379, "b": 6.111, "c": 8.641}, "sites": [["La", "4i", 0, 0, 0.3017], ["Mg", "2b", 0, 0.5, 0.5], ["Rh", "4g", 0, 0.2596, 0]], "relaxed_in": "r²SCAN", "starting_structure": "a calculated one from the Alexandria database"}, "ground_state": {"method": "r²SCAN", "program": "our DFT code", "energy_above_hull_meV_per_atom": 57, "magnetic_order": "none"}, "notes_on_the_results": {"notes": ["Within 1.5 eV of the Fermi level the density of states, per eV and atom and averaged over about 0.1 eV, is highest (1.42) at −1.45 eV. Within 1.5 eV of the Fermi level it is lowest (0.36) at −0.85 eV."]}, "run_times": {"this_property": ["Our DFT code, r²SCAN single point with density of states (5 atoms, 10×10×10 k-mesh, 18×18×18 k-mesh for the density of states): 22 s on 16 vCPUs (AMD EPYC)."]}}